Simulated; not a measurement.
{"formula": "Sc4Ag2InGa", "space_group": "R-3m", "property": "Bader charges", "method": {"name": "r²SCAN, with Bader's analysis of the density", "program": "our DFT code", "known_error": "In our tests on over 100 crystals, our DFT code's and VASP's mean charges of an element differed by 0.01 e in the median, and by about 0.3 e at most, in perchlorates, where our DFT code's match a calculation with all the electrons."}, "notes": ["A Bader charge is not an oxidation state: in a salt it's usually smaller, and in an alloy it also counts how the atoms share the space.", "Our own script averages the atoms' charges, and gives any maximum of the density on a bond between two like atoms of a non-metal or metalloid to those atoms.", "Electrons between the atoms, as in an electride, count as an atom's unless the density has a maximum there."], "structure": {"cell": {"a": 4.865, "c": 23.79}, "sites": [["Sc", "6c", 0, 0, 0.1292], ["Sc", "6c", 0, 0, 0.3797], ["Ag", "6c", 0, 0, 0.2544], ["In", "3a", 0, 0, 0], ["Ga", "3b", 0, 0, 0.5]], "relaxed_in": "r²SCAN", "starting_structure": "a calculated one from the Alexandria database"}, "values": {"mean_charges_e": {"Sc": 1.49, "Ag": -1.39, "In": -1.39, "Ga": -1.77}, "mean_basin_volumes_Å3": {"Sc": 12.4, "Ag": 27.0, "In": 30.1, "Ga": 28.8}}, "ground_state": {"method": "r²SCAN", "program": "our DFT code", "energy_above_hull_meV_per_atom": 7, "magnetic_order": "none"}, "run_times": {"this_property": ["Our DFT code, r²SCAN single point with Bader charges (8 atoms, 500 k-points): 17 s on 4 vCPUs (AMD EPYC)."]}}